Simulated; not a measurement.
{"formula": "PdBi", "space_group": "P6_3/mmc", "property": "optical response and colour of a metal", "method": {"name": "r²SCAN", "program": "dft", "known_error": "In our tests on 21 metals, its reflectance near 633 nm missed the measured one by 4 percentage points in the median, but by 19 to 28 in copper, TiN and AuAl₂, and in an earlier test by 38 in VN."}, "notes": ["The spectrum is that of independent particles, without local fields or spin–orbit coupling. The free electrons' damping isn't calculated, but taken as 0.1 eV. The transitions between bands are smeared by 0.1 eV, and their lifetimes, which would smooth peaks and dips, are left out.", "A reflectance is a flat surface's at normal incidence, and the colour is that of its mirror reflection in daylight. They and ε are means over polarisations. The film is free-standing and has that mean ε, and the sunlight is AM1.5G. The sphere is far smaller than the wavelength, and a value for a range is a mean over photon energy.", "The lowest plasmon is taken as the first energy at which ε₁ rises through zero with an ε₂ under 2, or under 5 if that zero is sharp. The strongest peak of energy loss can lie far higher. Over 8 eV ε₁ often grazes zero, so the plasmon can be many eV wide, and another zero could have counted. Its energy hasn't been tested against measurement."], "values": {"unscreened_plasma_energy_of_free_electrons_eV": 7.04, "least_unscreened_plasma_energy_over_polarisations_eV": 6.59, "polarisation_of_plasmon_and_onset": "none, as they are those of the mean ε", "lowest_plasmon_eV": 10.99, "interband_onset_eV": null, "reflectance_percent": {"450 nm": 59, "550 nm": 68, "633 nm": 73, "650 nm": 74}, "permittivity_at_633_nm": {"ε1": -15, "ε2": 15}, "interband_ε2": {"0.5 eV": 36, "0.75 eV": 49, "1 eV": 49, "1.25 eV": 39, "1.5 eV": 24, "2 eV": 14, "3 eV": 9.9, "5 eV": 4.9}, "plasmonic_quality_−ε1/ε2_at_633_nm": 0.99, "colour_CIELAB": {"L*": 86, "a*": 1, "b*": 8, "C*": 8}, "sunlight_absorbed_by_an_opaque_piece_percent": 26, "daylight_through_a_10_nm_film_percent": 29, "width_of_hyperbolic_range_eV": 0.0, "absorption_of_a_small_sphere_in_water_um2_per_um3": {"400 to 700 nm": 19, "700 to 1350 nm": 2.8}, "mean_interband_ε2_from_800_to_2500_nm": 41}, "structure": {"cell": {"a": 4.265, "c": 5.747}, "sites": [["Pd", "2a", 0, 0, 0], ["Bi", "2c", "1/3", "2/3", 0.25]], "relaxed_in": "r²SCAN", "starting_structure": "a measured one from the Crystallography Open Database"}, "ground_state": {"method": "r²SCAN", "program": "dft", "energy_above_hull_meV_per_atom": 0, "magnetic_order": "none"}, "notes_on_the_results": {"notes": ["The free electrons' plasma energy is 7.04 eV (7.3 across c and 6.6 along c). With the transitions between bands, the lowest plasmon lies at 10.99 eV, where the mean ε₁ rises through zero and ε₂, with the free electrons' part, is 1.7.", "Up to 8 eV, the mean ε₂ of the transitions between bands has a local peak of 51 at 0.9 eV. It is already over 1 at 0.3 eV, the lowest energy that is looked at, so no onset is given. A clear window, in which it stays under 1 just above the plasmon, is looked for only where the plasmon lies under 5 eV.", "The absorption of a small sphere of it in water has no strong, clear peak between 0.5 and 5 eV, but rises to 96 μm² per μm³ by 5 eV. The sphere's plasmon needs ε₁ near −3.5 and a small ε₂."]}, "run_times": {"this_property": ["r²SCAN single point with independent-particle optics (4 atoms, 800 k-points, 37 empty bands): 9.0 min on 4 vCPUs (Intel Xeon)."]}}